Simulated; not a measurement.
{"formula": "Ca2Ag3GaGe4", "space_group": "P-4m2", "property": "optical response and colour of a metal", "method": {"name": "r²SCAN", "program": "dft", "known_error": "In our tests on 21 metals, its reflectance near 633 nm missed the measured one by 4 percentage points in the median, but by 19 to 28 in copper, TiN and AuAl₂, and in an earlier test by 38 in VN."}, "notes": ["The spectrum is that of independent particles, without local fields or spin–orbit coupling. The free electrons' damping isn't calculated, but taken as 0.1 eV. The transitions between bands are smeared by 0.1 eV, and their lifetimes, which would smooth peaks and dips, are left out.", "A reflectance is a flat surface's at normal incidence, and the colour is that of its mirror reflection in daylight. They and ε are means over polarisations. The film is free-standing and has that mean ε, and the sunlight is AM1.5G. The sphere is far smaller than the wavelength, and a value for a range is a mean over photon energy. The dip is the lowest clear local minimum from 390 to 750 nm, and its place is only rough.", "r²SCAN puts the filled d bands of Ag too high, so any transitions from them begin too low, in a true metal by some tenths of an eV.", "The lowest plasmon is taken as the first energy at which ε₁ rises through zero with an ε₂ under 2, or under 5 if that zero is sharp. The strongest peak of energy loss can lie far higher. Over 8 eV ε₁ often grazes zero, so the plasmon can be many eV wide, and another zero could have counted. Its energy hasn't been tested against measurement."], "structure": {"cell": {"a": 4.206, "c": 11.532}, "sites": [["Ca", "2g", 0, 0.5, 0.2474], ["Ag", "1a", 0, 0, 0], ["Ag", "2g", 0, 0.5, 0.6438], ["Ga", "1b", 0.5, 0.5, 0], ["Ge", "1c", 0.5, 0.5, 0.5], ["Ge", "1d", 0, 0, 0.5], ["Ge", "2g", 0, 0.5, 0.862]], "relaxed_in": "r²SCAN", "starting_structure": "a guess, made by putting other elements into a known structure and scaling its cell"}, "values": {"unscreened_plasma_energy_of_free_electrons_eV": 4.61, "least_unscreened_plasma_energy_over_polarisations_eV": 1.74, "polarisation_of_plasmon_and_onset": "across c", "lowest_plasmon_eV": 13.58, "interband_onset_eV": null, "reflectance_percent": {"450 nm": 53, "550 nm": 49, "633 nm": 50, "650 nm": 51}, "permittivity_at_633_nm": {"ε1": 2.5, "ε2": 18}, "dip_in_reflectance": {"wavelength_nm": 560, "reflectance_percent": 49}, "interband_ε2": {"0.5 eV": 40, "0.75 eV": 27, "1 eV": 20, "1.25 eV": 16, "1.5 eV": 15, "2 eV": 18, "3 eV": 15, "5 eV": 5.6}, "colour_CIELAB": {"L*": 76, "a*": 1, "b*": -3, "C*": 3}, "sunlight_absorbed_by_an_opaque_piece_percent": 42, "daylight_through_a_10_nm_film_percent": 25, "width_of_hyperbolic_range_eV": 0.05, "absorption_of_a_small_sphere_in_water_um2_per_um3": {"400 to 700 nm": 15, "700 to 1350 nm": 6.1}, "mean_interband_ε2_from_800_to_2500_nm": 22}, "ground_state": {"method": "r²SCAN", "program": "dft", "energy_above_hull_meV_per_atom": 82, "magnetic_order": "none"}, "notes_on_the_results": {"notes": ["The free electrons' plasma energy is 4.61 eV (5.5 across c and 1.7 along c). The plasmon is given for light polarised across c, where the crystal conducts best. That polarisation's ε₁ first rises through zero at 2.04 eV, but with an ε₂ of 14 that is too damped to count as a plasmon. The lowest zero that is sharp, or has little loss, is the plasmon at 13.58 eV.", "Up to 8 eV, the mean ε₂ of the transitions between bands has a local peak of 19 at 2.4 eV. For light polarised across c, the ε₂ of the transitions between bands is already over 1 at 0.3 eV, the lowest energy that is looked at, so no onset is given. A clear window, in which it stays under 1 just above the plasmon, is looked for only where the plasmon lies under 5 eV.", "At 633 nm, by axis, ε is −0.48 + 14i across c and 8.6 + 28i along c. Depending on the polarisation, it reflects 48% across c and 55% along c, a contrast of 7 points.", "The absorption of a small sphere of it in water has no strong, clear peak between 0.5 and 5 eV, but rises to 97 μm² per μm³ by 5 eV. The sphere's plasmon needs ε₁ near −3.5 and a small ε₂.", "From 1.20 eV to 1.25 eV the crystal is hyperbolic: ε₁ is negative for one polarisation and positive for another, and in both larger in size than ε₂. The loss matters least at 1.24 eV, where ε is −17 + 16i across c and 19 + 19i along c. Its lower end is set by the positive ε₁, and just beyond it ε is 18 + 19i along c. Its upper end is set by the negative ε₁, and just beyond it ε is −16 + 16i across c."]}, "run_times": {"this_property": ["r²SCAN single point with independent-particle optics (10 atoms, 300 k-points, 75-point k-mesh for the optics, 143 bands, k·p interpolation between the k-points): 76 s on 4 vCPUs (AMD EPYC)."]}}